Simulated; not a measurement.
{"formula": "Eu3CmV4O16", "space_group": "C222", "property": "refractive index and optical absorption", "method": {"name": "r²SCAN by independent particles, moved to HSE06's gap, without excitons, local fields, phonons or spin–orbit coupling", "program": "dft", "known_error": "In our test on PbTe, whose gap spin–orbit coupling nearly closes, this method falsely made it a solar cell of 28% efficiency."}, "notes": ["Spin–orbit coupling, which is left out, splits a partly filled f shell, and may change the gap and this spectrum markedly.", "The onsets share the error of HSE06's gap. We have no test on such magnets, and in our tests on four magnetic dioxides of actinides HSE06 missed the measured gap by 0.3 eV on average.", "Coordinates of k are in the reciprocal axes of the conventional cell.", "The remaining notes are on the crystal's structure and ground state.", "Nearly all the compounds of Cm from which the hull is built are copies of like elements' compounds, so a missing competing phase is likelier than usual.", "r²SCAN puts Eu's filled 4f levels too high, which narrows the gap of a compound of divalent Eu or closes it, and its volume can be 5% too small. It also binds trivalent Eu too weakly, by about 0.6 eV for each Eu atom beyond its usual error, in our test against measurement.", "Beside the open 4f shell of trivalent Ce, Eu or Yb, the gap in r²SCAN usually opens at the 4f levels, and was 4 to 8 times too narrow in our tests on five oxides.", "With spin–orbit coupling a gap in r²SCAN is usually too narrow, so it needn't be nearer the real one than the gap without.", "r²SCAN can choose the wrong magnetic order, or give one to a crystal that really has none."], "caution": "Some of these results are doubtful; see the notes after them.", "values": {"refractive_index_at_long_wavelengths": 1.99, "electronic_permittivity": 3.97, "refractive_index_at_589_nm": 2.06, "refractive_index_at_589_nm_by_polarisation": {"along a": 2.16, "along b": 2.0, "along c": 2.0}, "birefringence_at_long_wavelengths": 0.151, "birefringence_at_589_nm": 0.167, "abbe_number": 16, "onset_of_direct_absorption_at_1_per_μm_eV": 3.08, "onset_above_band_gap_eV": 0.01, "onset_of_direct_absorption_at_10_per_μm_eV": 3.14, "direct_absorption_at_589_nm_per_μm": 0, "efficiency_of_an_ideal_solar_cell_0.5_μm_thick_by_direct_absorption_percent": 3.5}, "structure": {"cell": {"a": 6.374, "b": 10.275, "c": 10.261}, "sites": [["Eu", "2a", 0, 0, 0], ["Eu", "4k", 0.25, 0.25, 0.249], ["Cm", "2c", 0.5, 0, 0.5], ["V", "2b", 0, 0.5, 0], ["V", "2d", 0, 0, 0.5], ["V", "4k", 0.25, 0.25, 0.7514], ["O", "8l", 0.0796, 0.3402, 0.66], ["O", "8l", 0.0785, 0.1599, 0.842], ["O", "8l", 0.171, 0.4092, 0.0905], ["O", "8l", 0.1699, 0.091, 0.4088]], "relaxed_in": "r²SCAN", "starting_structure": "a guess, made by putting other elements into another crystal's structure, with its cell estimated from like compounds, by learned potentials and a fit to DFT's volumes"}, "ground_state": {"method": "r²SCAN", "program": "dft", "energy_above_hull_meV_per_atom": 0, "magnetic_order": "ferromagnetic"}, "notes_on_the_results": {"notes": ["Spin–orbit coupling takes much of r²SCAN's gap, so this spectrum, which lacks it, may be far from the real one.", "Every transition is moved up by 2.85 eV, which makes the least direct gap 3.08 eV, as in HSE06. That is also its band gap. The calculated cell is nearly 2 copies of a smaller one, whose bands it folds together, so the least direct gap here may be an indirect gap of that smaller cell.", "The transition across r²SCAN's least direct gap, at the zone-boundary point k = (0, 1, 0.5) in this cell's folded zone, is forbidden or nearly so: its Kane energy 2|p|²/m is under 0.01 eV. No transition at that point up to 3.0 eV higher has a mean Kane energy of 1 eV. But absorption is strong just above that gap, so the transition across the least direct gap doesn't describe the edge.", "Up to 10 eV, the mean ε₂, smoothed by 0.1 eV, has peaks of 2.3 at 3.2 eV, 0.61 at 3.7 eV and 4.8 at 7.4 eV.", "Sunlight (AM1.5G) offers 1.5 mA/cm² above the band gap of 3.08 eV, of which a film 500 nm thick on a mirror, with no reflection at its front, absorbs 1.4. With only the radiative loss of a perfect absorber with that gap, a film's efficiency would be 3.5%. That is as uncertain as the absorption near the edge.", "The shift exceeds the gap that it corrects, so the strength of the absorption near the edge is uncertain. Where that absorption is strong, the index is uncertain too, even at long wavelengths. In a magnet one shift for all transitions is crude, and those within an ion's own shell, which colour many such crystals, are missing. With Cm, spin–orbit coupling could lower the edge by anything from almost nothing to about 1.2 eV, and no value from this spectrum is corrected for that. If p, d or f levels of Cm form a band edge, spin–orbit coupling mixes them, which can brighten a weak or forbidden transition, though not one that parity forbids. r²SCAN misplaces the f levels of Eu and Cm, so the transitions from or to them are unreliable.", "The remaining notes are on the crystal's structure and ground state.", "Its Eu has a moment of about 6 μB, which marks it as trivalent, or nearly so. The real trivalent ion has no moment in its ground state, since its orbital moment, which is left out here, cancels its spin. r²SCAN also puts its one empty majority-spin 4f level at or just above the Fermi level, which closes any real gap or makes it far too narrow."]}, "run_times": {"this_property": ["HSE06 single point with band energies (24 atoms, 24 k-points, bands at 7 k-points, spin-polarised): 20 min on 16 vCPUs (Intel Xeon).", "r²SCAN single point with independent-particle optics, 2 runs (24 atoms, 144 k-points, spin-polarised): 6.8 min (1 k-point for the optics, 96 empty bands) and 23 min (140 empty bands, k·p interpolation between the k-points) on 16 vCPUs (Intel Xeon).", "Together these used 13 vCPU-hours."]}}